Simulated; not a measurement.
{"formula": "Pd5Pt4", "space_group": "I4/mmm", "property": "band gap", "method": {"name": "HSE06, without phonons or spin–orbit coupling", "program": "dft", "known_error": "In our tests HSE06 closed several narrow gaps, of up to 0.3 eV, and an optical one of 0.75 eV. A zero can also be false where the real crystal has a lower symmetry."}, "values": {"band_gap_eV": 0.0, "band_gap_with_spin_orbit_eV": null}, "structure": {"cell": {"a": 9.976, "c": 2.753}, "sites": [["Pd", "2a", 0, 0, 0], ["Pd", "8h", 0.3341, 0.3341, 0], ["Pt", "8i", 0.3317, 0, 0]], "relaxed_in": "r²SCAN", "starting_structure": "a calculated one from the Alexandria database"}, "ground_state": {"method": "r²SCAN", "program": "dft", "energy_above_hull_meV_per_atom": 52, "band_gap_eV": 0.0, "band_gap_with_spin_orbit_eV": 0.0, "magnetic_order": "none"}, "notes_on_the_results": {"notes": ["HSE06 with spin–orbit coupling wasn't run, since so plain a metal would have no gap with it either."]}, "run_times": {"this_property": ["HSE06 single point with band energies (9 atoms, 135 k-points, bands at 11 k-points): 29 s on 16 vCPUs (AMD EPYC)."]}}